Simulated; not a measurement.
{"formula": "Cs2AgBiBr6", "space_group": "Fm-3m", "property": "relaxed structure and ground state", "method": {"name": "LDA", "program": "dft", "in_general": "The crystal is relaxed with density functional theory in a plane-wave PAW code, using LDA, the local density approximation, with spin. DFT starts from a learned potential's guess (PET-MAD or PET-OMat) where that lies near the starting structure, and from the starting structure too where the guess goes far. A few collinear magnetic orders are tried wherever a moment survives, and the relaxation keeps the starting symmetry unless such an order lowers it. All this is at 0 K, for perfectly ordered crystals, without zero-point energy, spin–orbit coupling, a Hubbard U or long-range dispersion forces.", "caveats": ["Spin–orbit coupling, which is left out, may narrow or close this gap. In our tests on 266 insulators with bismuth, pooled over methods from PBE and r²SCAN to hybrids and G₀W₀, it took 0.45 eV off the gap in the median, and up to 1.7.", "Its PAW files were made for PBE, and in tests two programs' LDA formation energies typically differed by 0.01 eV per atom, and by 0.02 in oxides."]}, "structure": {"cell": {"a": 10.997}, "sites": [["Cs", "8c", 0.25, 0.25, 0.25], ["Ag", "4a", 0, 0, 0], ["Bi", "4b", 0.5, 0.5, 0.5], ["Br", "24e", 0.2445, 0, 0]], "relaxed_in": "LDA", "starting_structure": "a calculated one from the Materials Project", "before_relaxation": {"space_group": "Fm-3m", "cell": {"a": 11.488}, "sites": [["Cs", "8c", 0.25, 0.25, 0.25], ["Ag", "4a", 0, 0, 0], ["Bi", "4b", 0.5, 0.5, 0.5], ["Br", "24e", 0.2492, 0, 0]]}}, "values": {"volume_Å3_per_atom": 33.25, "density_g_per_cm3": 5.3, "formation_energy_eV_per_atom": -1.12, "band_gap_eV": 0.94, "least_direct_gap_eV": 2.18, "magnetic_order": "none"}, "notes_on_the_results": {"notes": ["Relaxed Cs₂AgBiBr₆: space group Fm-3m, 10 atoms in the primitive cell, 33.25 Å³ per atom, 5.30 g/cm³", "Neighbours: Cs has 12 Br at 3.89 Å [CsBr₁₂ cuboctahedron]. Ag has 6 Br at 2.69 Å [AgBr₆ octahedron]. Bi has 6 Br at 2.81 Å [BiBr₆ octahedron]. Br has 1 Ag at 2.69 Å, 1 Bi at 2.81 Å (Ag–Br–Bi 180°) and 4 Cs at 3.89 Å.", "Formation energy: −1.120 eV per atom, from bcc Cs (space group Im-3m), fcc Ag (space group Fm-3m), rhombohedral Bi (space group R-3m) and solid Br₂ (space group Cmce).", "Magnetism: no moments survive from a start with parallel spins.", "Band gap (LDA): 0.94 eV, indirect, from X to L. The least direct gap is 2.18 eV, at a point near k = (0.73, 0.48, 0.29). Spin–orbit coupling, which is left out, may narrow or close this gap. In our tests on 266 insulators with bismuth, pooled over methods from PBE and r²SCAN to hybrids and G₀W₀, it took 0.45 eV off the gap in the median, and up to 1.7. Here k is in the reciprocal axes of the conventional cell."]}, "run_times": {"this_calculation": ["LDA single point, 2 runs (10 atoms): 4 s (5×5×5 k-mesh) and 13 s (3×3×3 k-mesh, spin-polarised) on 4 vCPUs (Intel Xeon).", "LDA relaxation (10 atoms, 3×3×3 k-mesh, 5 steps): 32 s on 4 vCPUs (Intel Xeon).", "LDA single point with band energies, 4 runs (10 atoms, 3×3×3 k-mesh): from 7 s (bands at 15 k-points) to 12 s (bands at 17 k-points) on 4 vCPUs (Intel Xeon), summing to 38 s.", "Together these used 5.8 vCPU-minutes."]}}